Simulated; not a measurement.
{"formula": "CaYCuTe3", "space_group": "P2_1/m", "property": "refractive index and optical absorption", "method": {"name": "r²SCAN+rVV10 by independent particles, moved to HSE06's gap, without excitons, local fields, phonons or spin–orbit coupling", "program": "dft", "known_error": "In our tests on 54 crystals with direct gaps over 1.2 eV, it missed the refractive index measured below the gap by 3% on average, while Abbe numbers were about a quarter too high, and absorption near the edge was often only half the measured."}, "notes": ["If p, d or f levels of Te form a band edge, spin–orbit coupling mixes them, which can brighten a weak or forbidden transition, though not one that parity forbids, and can shrink the spread between polarisations.", "The onsets share the error of HSE06's gap. In our tests on 80 compounds of Cu or Ag, HSE06 missed the measured gap by 0.35 eV on average, and was usually too narrow.", "The remaining notes are on the crystal's structure and ground state.", "r²SCAN+rVV10 puts Cu's and Ag's filled d levels too high, so such a compound's gap is typically 0.6 to 1.1 eV too narrow, and can close."], "caution": "Some of these results are doubtful; see the notes after them.", "values": {"refractive_index_at_long_wavelengths": 2.85, "electronic_permittivity": 8.11, "refractive_index_at_589_nm": 3.3, "refractive_index_at_589_nm_by_polarisation": {"at 30° from c": 3.11, "at 42° from a": 3.38, "along b": 3.41}, "birefringence_at_long_wavelengths": 0.113, "birefringence_at_589_nm": 0.293, "abbe_number": null, "onset_of_direct_absorption_at_1_per_μm_eV": 1.99, "onset_above_band_gap_eV": 0.92, "onset_of_direct_absorption_at_10_per_μm_eV": 2.68, "direct_absorption_at_589_nm_per_μm": 1.4, "efficiency_of_an_ideal_solar_cell_0.5_μm_thick_by_direct_absorption_percent": 14.4}, "structure": {"cell": {"a": 8.533, "b": 4.222, "c": 9.896, "beta": 102.46}, "sites": [["Ca", "2e", 0.1953, 0.25, 0.2737], ["Y", "2e", 0.6775, 0.25, 0.1677], ["Cu", "2e", 0.073, 0.25, 0.579], ["Te", "2e", 0.0748, 0.25, 0.8493], ["Te", "2e", 0.5844, 0.25, 0.8435], ["Te", "2e", 0.7567, 0.25, 0.4793]], "relaxed_in": "r²SCAN+rVV10", "starting_structure": "a calculated one from the Alexandria database"}, "ground_state": {"method": "r²SCAN+rVV10", "program": "dft", "energy_above_hull_meV_per_atom": 18, "magnetic_order": "none"}, "notes_on_the_results": {"notes": ["Every transition is moved up by 0.46 eV, which makes the least direct gap 1.08 eV, as in HSE06. That is also its band gap, to within 0.02 eV.", "The transition across r²SCAN+rVV10's least direct gap, at Γ, is forbidden or nearly so: its Kane energy 2|p|²/m is under 0.01 eV. The first transition at that point whose mean Kane energy is 1 eV or more lies 1.27 eV higher.", "Direct absorption that is under 1 per μm, but can still matter in a thick piece, begins at the least direct gap of 1.08 eV.", "Some polarisation reaches 1 per μm at 1.60 eV, but from 1.64 to 1.80 eV none does, and only at 2.01 eV do they all. The first polarisation lies along b and the last at 12° from a, 90° apart. In between, the strongest absorption falls back to 0.93 per μm, at 1.70 eV.", "Up to 8 eV, the mean ε₂, smoothed, has peaks of 9.8 at 3.0 eV and 9.5 at 4.9 eV.", "Light of 589 nm lies above the direct gap, so the index there is the real part of a complex one, which we haven't tested and which can change fast with the wavelength. The mean index rises by 0.5812 from 656 to 486 nm, for an Abbe number of 4.0, which doesn't count, since the crystal absorbs at or near those wavelengths.", "Sunlight (AM1.5G) offers 45.0 mA/cm² above the band gap of 1.07 eV, of which a film 500 nm thick on a mirror, with no reflection at its front, absorbs 20.8. With only the radiative loss of a perfect absorber with that gap, a film's efficiency would be 14.4%.", "Spin–orbit coupling, which is left out, narrows the least direct gap by 0.17 eV, and may move the onsets by as much. The absorption at 589 nm could then be much stronger.", "A weaker band lies below the main absorption, and the onset at 1 per μm may be either's."]}, "run_times": {"this_property": ["HSE06 single point with band energies (12 atoms, 48 k-points, bands at 2 k-points): 50 s on 16 vCPUs (AMD EPYC).", "HSE06 single point (12 atoms, 48 k-points): 3.0 min on 16 vCPUs (AMD EPYC).", "r²SCAN+rVV10 single point with independent-particle optics, 2 runs (12 atoms, 100 k-points): 18 s (1 k-point for the optics, 40 empty bands) and 4.5 min (82 empty bands) on 16 vCPUs (AMD EPYC).", "Together these used 2.3 vCPU-hours."]}}